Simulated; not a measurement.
{"formula": "ZrRhSi", "space_group": "P2_1/m", "property": "orbital make-up of the electronic states", "method": {"name": "r²SCAN, with Löwdin's projections of the states", "program": "our DFT code", "known_error": "In our tests on 61 crystals, our DFT code and VASP agreed within 0.05 eV on a centre and 1 point on a share nine times in ten, but another choice of orbitals often changes a share by 10 to 60% of itself, and typically moves a centre by 0.1 eV, or by 0.3 for an early metal's d and 0.7 for a metal's p."}, "notes": ["Our DFT code projects the states on free atoms' orbitals, made orthogonal by Löwdin's method, and our own script averages over energy, so counts and shares are approximate.", "A shell's centre is the mean energy of the middle 80% of its filled states, over all its element's atoms, and its marks are the means around their 10% and 90% points. Its count includes its share of the bonds, so a formally empty shell has one too.", "Energies are from the Fermi level, and states are counted down to −12 eV, or −17 for Zr 4d and Si 3p. A shell may have gaps between its marks, so its centre is a mean and needn't be a level. Weight in a distant band can pull a mark far out, and the centre too.", "Densities of states are of both spins, and are converged to about 5%, except beside narrow peaks and in dips. Those at the Fermi level are averaged over about 0.1 eV, so beside a steep edge they take in its tail.", "The rest of the states lies in shells that aren't named, such as most elements' outer s, or in no orbital, as between the atoms. Most metals' empty p shells aren't projected on, so their neighbours' counts and shares take in part of that weight."], "caution": "The crystal's structure or ground state is in some doubt; see the notes after the results.", "structure": {"cell": {"a": 6.632, "b": 3.807, "c": 11.39, "beta": 90.48}, "sites": [["Zr", "2e", 0.0154, 0.25, 0.2059], ["Zr", "2e", 0.5239, 0.25, 0.1202], ["Zr", "2e", 0.6548, 0.25, 0.4231], ["Rh", "2e", 0.0136, 0.25, 0.5936], ["Rh", "2e", 0.1475, 0.25, 0.9562], ["Rh", "2e", 0.6462, 0.25, 0.7059], ["Si", "2e", 0.2261, 0.25, 0.4144], ["Si", "2e", 0.277, 0.25, 0.7493], ["Si", "2e", 0.771, 0.25, 0.9217]], "relaxed_in": "r²SCAN", "starting_structure": "a calculated one from the Alexandria database"}, "values": {"filled_shells": {"Zr 4d": {"electrons_per_atom": 3.1, "centre_eV": -2.37, "lower_mark_eV": -6.3, "upper_mark_eV": -0.4}, "Rh 4d": {"electrons_per_atom": 8.3, "centre_eV": -2.97, "lower_mark_eV": -4.9, "upper_mark_eV": -1.0}, "Si 3p": {"electrons_per_atom": 2.9, "centre_eV": -3.4, "lower_mark_eV": -5.4, "upper_mark_eV": -0.8}}, "states_at_the_fermi_level_per_eV_per_atom": 0.57, "mean_states_per_eV_per_atom_in_ranges_from_the_fermi_level": {"−1.5 to 0 eV": 0.72, "−0.3 to 0 eV": 0.64, "0 to 0.3 eV": 0.5, "0 to 1.5 eV": 0.42}, "shares_at_the_fermi_level_percent": {"Zr 4d": 42, "Rh 4d": 35, "Si 3p": 16, "the rest": 7}, "states_at_the_fermi_level_per_eV_per_atom_of_its_element": {"Zr 4d": 0.72, "Rh 4d": 0.6, "Si 3p": 0.28}}, "ground_state": {"method": "r²SCAN", "program": "our DFT code", "energy_above_hull_meV_per_atom": 16, "magnetic_order": "none"}, "notes_on_the_results": {"notes": ["Within 1.5 eV of the Fermi level the density of states, per eV and atom and averaged over about 0.1 eV, is highest (0.90) at the lower end of that range. Within 1.5 eV of the Fermi level it is lowest (0.29) at +0.55 eV.", "The remaining notes are on the crystal's structure and ground state.", "The crystal lies 16 meV per atom above another structure of this formula, one built by analogy with a form of ZrIrSi, in space group Pnma."]}, "run_times": {"this_property": ["Our DFT code, r²SCAN single point with density of states (18 atoms, 162 k-points, 1,020-point k-mesh for the density of states): 81 s on 16 vCPUs (Intel Xeon)."]}}